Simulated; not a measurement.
{"formula": "Cs2NaFeF6", "space_group": "Fm-3m", "property": "effective masses", "method": {"name": "r²SCAN+U without spin–orbit coupling or phonons, as the bare bands' conductivity masses, averaged over each edge's carriers at 300 K", "program": "The DFT code and BoltzTraP2 26.3.1"}, "notes": ["The distance to the next band is the least at one k-point, among the states within 0.1 eV of the edge.", "The masses are averaged over magnetic domains.", "The moments are held in their order, which a real crystal may have lost at 300 K. Another order, even of nearly the same energy, can halve or double a heavy mass.", "Values are capped at 50 mₑ. A heavier mass is only rough, and the interpolation's noise can make it far too light.", "These masses can depend strongly on the U, and with the same U two codes differed by a quarter in one of our tests. Real carriers in such a crystal may hop as small polarons, which are left out.", "The remaining notes are on the crystal's structure and ground state.", "The measured crystal that matches it was made under high pressure, and may be only metastable at normal pressure.", "In our tests on five chlorides and bromides, the gap in r²SCAN with a U was up to 1.5 eV too narrow. We have tested no fluoride, whose gap may be several eV too narrow.", "r²SCAN+U can choose the wrong magnetic order, or give one to a crystal that really has none."], "caution": "Some of these results are doubtful; see the notes after them.", "structure": {"cell": {"a": 8.721}, "sites": [["Cs", "8c", 0.25, 0.25, 0.25], ["Na", "4a", 0, 0, 0], ["Fe", "4b", 0.5, 0.5, 0.5], ["F", "24e", 0.275, 0, 0]], "relaxed_in": "r²SCAN+U (U = 2.5 eV on Fe)", "starting_structure": "a measured one from the Crystallography Open Database"}, "values": {"electron_mass_mₑ": "over 50", "electron_density_of_states_mass_mₑ": 38, "effective_density_of_conduction_states_at_300_K_per_cm3": 5.8e+21, "distance_to_the_next_conduction_band_of_its_spin_eV": 0.0, "hole_mass_mₑ": 11, "hole_density_of_states_mass_mₑ": 10, "effective_density_of_valence_states_at_300_K_per_cm3": 8e+20, "distance_to_the_next_valence_band_of_its_spin_eV": 0.0}, "ground_state": {"method": "r²SCAN+U", "program": "dft", "energy_above_hull_meV_per_atom": 0, "magnetic_order": "antiferromagnetic"}, "notes_on_the_results": {"notes": ["Electrons: 180 mₑ in all directions. Their density-of-states mass, with all bands and valleys, is 37.8 mₑ. At the edge's own wavevector, the next band of its spin lies 0.04 eV higher. Among the states within 0.1 eV of the edge, that vertical distance falls to zero.", "The magnetic cell is twice as large as the crystal's primitive cell. That folds the bands, so the next band can be the same one, brought from another wavevector.", "The interpolation failed our checks on a uniform k-mesh of 150 points, so these masses are from one of 490, with any finer points near the band edges."], "on_the_method": {"known_error": "We have no test on magnets or on bands as narrow as its electrons' and holes', whose masses depend strongly on the functional and the U, and whose real carriers often hop as small polarons."}}, "run_times": {"this_property": ["r²SCAN+U single point with band energies, 10 runs (20 atoms, 108 k-points, spin-polarised): from 9 s (bands at 2 k-points) to 78 s (bands at 320 k-points) on 16 vCPUs (AMD EPYC), summing to 6.0 min.", "BoltzTraP2, band interpolation and Boltzmann transport, 2 runs (20 atoms, 10 bands): 5 s (106 irreducible k-points) and 5 s (278 irreducible k-points) on 4 vCPUs (AMD EPYC).", "Together these used 96 vCPU-minutes."]}}